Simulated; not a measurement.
{"formula": "LaMo6Te8", "space_group": "R-3", "property": "electric field gradients and quadrupole couplings", "method": {"name": "r²SCAN+rVV10", "program": "dft", "known_error": "In our tests on 74 crystals, 83 quadrupole couplings of various elements lay typically 10% from the measured ones, and within 25% four times in five, though small ones can be far off."}, "notes": ["The gradients are for atoms at rest. Vzz is the tensor's principal value of largest size. A coupling is the size of eQVzz/h, for the isotope's tabulated quadrupole moment Q (Stone, IAEA, INDC(NDS)-0833, 2021). A site's number counts its element's sites in the structure's order.", "Spin–orbit coupling is left out, which can move the gradients at and beside Te. In our tests it moved some heavy elements' by next to nothing, and Bi's in Bi₂Se₃ by over half."], "caution": "Some of these results are doubtful; see the notes after them.", "values": {"sites": {"La": {"Vzz_1e21_V_per_m2": -9.01, "asymmetry": 0.0, "Vzz_axis": "along c (towards a neighbouring Te)", "isotope": "139La", "quadrupole_coupling_size_MHz": 44.9, "highest_NQR_line_MHz": 9.62}, "Mo": {"Vzz_1e21_V_per_m2": -3.66, "asymmetry": 0.39, "isotope": "95Mo", "quadrupole_coupling_size_MHz": 1.95, "highest_NQR_line_MHz": 0.568}, "Te1": {"Vzz_1e21_V_per_m2": 1.5, "asymmetry": 0.0}, "Te2": {"Vzz_1e21_V_per_m2": -13.7, "asymmetry": 0.78}}}, "structure": {"cell": {"a": 10.09, "c": 12.818}, "sites": [["La", "3a", 0, 0, 0], ["Mo", "18f", 0.0113, 0.1593, 0.4132], ["Te", "6c", 0, 0, 0.2417], ["Te", "18f", 0.0032, 0.6385, 0.7495]], "relaxed_in": "r²SCAN+rVV10", "starting_structure": "a guess, made by putting other elements into another crystal's structure, and relaxing or resizing it with learned potentials"}, "ground_state": {"method": "r²SCAN+rVV10", "program": "dft", "energy_above_hull_meV_per_atom": 27, "magnetic_order": "none"}, "notes_on_the_results": {"notes": ["At Mo, Te1 and Te2, a coarser mesh of k-points may change the gradient by up to a quarter, or by 0.04 × 10²¹ V/m² where it is small.", "The remaining notes are on the crystal's structure and ground state.", "The ground state's Fermi level lies about 0.2 eV below a gap of about 0.5 eV, with 1 hole between them for every 15 atoms."]}, "run_times": {"this_property": ["r²SCAN+rVV10 single point with electric field gradients, 2 runs (15 atoms): 25 s (250 k-points) and 33 s (500 k-points) on 16 vCPUs (Intel Xeon)."]}}